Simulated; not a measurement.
{"formula": "SrGeOSe2", "space_group": "P2_12_12_1", "property": "shifts of the vibrations at Γ with pressure", "method": {"name": "harmonic modes at Γ, from force constants by perturbation theory in r²SCAN, in cells with 2% less and more volume, with the shape and atoms relaxed", "program": "The DFT code, with our own scripts for the modes and their slopes", "known_error": "In our tests on 14 insulators without moments, half of 62 measured slopes, all under 10 cm⁻¹ per GPa, were met within 0.4, and nine in ten within 1.1."}, "notes": ["A Grüneisen parameter is −d ln ν/d ln V, and a slope is that times the frequency over the bulk modulus, both at zero pressure and 0 K.", "Under 50 cm⁻¹ neither a Grüneisen parameter nor a slope counts as a value, since a small error in the forces can change them much.", "In our tests, two codes' Grüneisen parameters differed by up to 0.15 for lines above 170 cm⁻¹, and mostly by up to 0.4 for those from 90 to 150, and none under 90 was compared. For a line near 90 cm⁻¹ that pressure softens fast, they were −5.9 and −4.4.", "Polar modes are taken at their transverse frequencies.", "The remaining notes are on the crystal's structure and ground state.", "The gap in r²SCAN is typically 20 to 30% too narrow, by our tests."], "structure": {"cell": {"a": 4.695, "b": 8.38, "c": 12.666}, "sites": [["Sr", "4a", 0.0816, 0.0668, 0.146], ["Ge", "4a", 0.2325, 0.3393, 0.5671], ["O", "4a", 0.0209, 0.82, 0.0384], ["Se", "4a", 0.0777, 0.2502, 0.7297], ["Se", "4a", 0.079, 0.4132, 0.0324]], "relaxed_in": "r²SCAN", "starting_structure": "a calculated one from the Open Quantum Materials Database"}, "values": {"highest_mode_slope_cm-1_per_GPa": 8.5, "highest_mode_gruneisen_parameter": 0.26, "least_gruneisen_parameter_of_modes_from_50_cm-1": -0.7, "modes": [{"frequency_cm-1": 31, "symmetry": "B2", "allowed_in": "Raman and infrared", "gruneisen_parameter": null, "slope_cm-1_per_GPa": null, "kinetic_energy_and_motion": "Sr 52%, Se 46%"}, {"frequency_cm-1": 42, "symmetry": "B1", "allowed_in": "Raman and infrared", "gruneisen_parameter": null, "slope_cm-1_per_GPa": null, "kinetic_energy_and_motion": "Sr 42%, Se 40%"}, {"frequency_cm-1": 49, "symmetry": "A", "allowed_in": "Raman", "gruneisen_parameter": null, "slope_cm-1_per_GPa": null, "kinetic_energy_and_motion": "Se 55%, Ge 33%"}, {"frequency_cm-1": 52, "symmetry": "A", "allowed_in": "Raman", "gruneisen_parameter": 1.1, "slope_cm-1_per_GPa": 2.4, "kinetic_energy_and_motion": "Se 54%, Sr 45%"}, {"frequency_cm-1": 53, "symmetry": "B3", "allowed_in": "Raman and infrared", "gruneisen_parameter": -0.7, "slope_cm-1_per_GPa": -1.6, "kinetic_energy_and_motion": "Se 67%, Sr 23%"}, {"frequency_cm-1": 56, "symmetry": "B1", "allowed_in": "Raman and infrared", "gruneisen_parameter": 1.0, "slope_cm-1_per_GPa": 2.3, "kinetic_energy_and_motion": "Sr 44%, Se 42%"}, {"frequency_cm-1": 61, "symmetry": "A", "allowed_in": "Raman", "gruneisen_parameter": 0.4, "slope_cm-1_per_GPa": 1.1, "kinetic_energy_and_motion": "Se 46%, Sr 39%"}, {"frequency_cm-1": 65, "symmetry": "B2", "allowed_in": "Raman and infrared", "gruneisen_parameter": 1.1, "slope_cm-1_per_GPa": 2.8, "kinetic_energy_and_motion": "Se 54%, Sr 36%"}, {"frequency_cm-1": 78, "symmetry": "B2", "allowed_in": "Raman and infrared", "gruneisen_parameter": 0.5, "slope_cm-1_per_GPa": 1.7, "kinetic_energy_and_motion": "Se 51%, Ge 32%"}, {"frequency_cm-1": 79, "symmetry": "B3", "allowed_in": "Raman and infrared", "gruneisen_parameter": 0.4, "slope_cm-1_per_GPa": 1.2, "kinetic_energy_and_motion": "Se 58%, Sr 23%"}, {"frequency_cm-1": 81, "symmetry": "B1", "allowed_in": "Raman and infrared", "gruneisen_parameter": 0.6, "slope_cm-1_per_GPa": 2.0, "kinetic_energy_and_motion": "Se 55%, Sr 25%, Ge 17%"}, {"frequency_cm-1": 91, "symmetry": "B2", "allowed_in": "Raman and infrared", "gruneisen_parameter": 0.8, "slope_cm-1_per_GPa": 2.9, "kinetic_energy_and_motion": "Se 66%, Sr 19%"}, {"frequency_cm-1": 93, "symmetry": "B3", "allowed_in": "Raman and infrared", "gruneisen_parameter": 0.2, "slope_cm-1_per_GPa": 0.9, "kinetic_energy_and_motion": "Sr 63%, Se 35%"}, {"frequency_cm-1": 93, "symmetry": "B1", "allowed_in": "Raman and infrared", "gruneisen_parameter": 0.0, "slope_cm-1_per_GPa": 0.1, "kinetic_energy_and_motion": "Se 80%, Sr 16%"}, {"frequency_cm-1": 93, "symmetry": "A", "allowed_in": "Raman", "gruneisen_parameter": 0.4, "slope_cm-1_per_GPa": 1.4, "kinetic_energy_and_motion": "Se 67%, Sr 27%"}, {"frequency_cm-1": 97, "symmetry": "B1", "allowed_in": "Raman and infrared", "gruneisen_parameter": 0.2, "slope_cm-1_per_GPa": 1.0, "kinetic_energy_and_motion": "Se 54%, Sr 32%"}, {"frequency_cm-1": 100, "symmetry": "A", "allowed_in": "Raman", "gruneisen_parameter": 0.5, "slope_cm-1_per_GPa": 2.0, "kinetic_energy_and_motion": "Sr 61%, Se 36%"}, {"frequency_cm-1": 104, "symmetry": "B3", "allowed_in": "Raman and infrared", "gruneisen_parameter": 1.1, "slope_cm-1_per_GPa": 4.7, "kinetic_energy_and_motion": "Se 58%, Ge 19%, Sr 17%"}, {"frequency_cm-1": 104, "symmetry": "A", "allowed_in": "Raman", "gruneisen_parameter": 0.8, "slope_cm-1_per_GPa": 3.5, "kinetic_energy_and_motion": "Se 49%, Sr 42%"}, {"frequency_cm-1": 107, "symmetry": "B2", "allowed_in": "Raman and infrared", "gruneisen_parameter": 0.7, "slope_cm-1_per_GPa": 3.1, "kinetic_energy_and_motion": "Se 60%, Sr 36%"}, {"frequency_cm-1": 110, "symmetry": "A", "allowed_in": "Raman", "gruneisen_parameter": 1.1, "slope_cm-1_per_GPa": 5.0, "kinetic_energy_and_motion": "Se 56%, Sr 21%"}, {"frequency_cm-1": 111, "symmetry": "B3", "allowed_in": "Raman and infrared", "gruneisen_parameter": 0.9, "slope_cm-1_per_GPa": 4.1, "kinetic_energy_and_motion": "Se 59%, Sr 38%"}, {"frequency_cm-1": 121, "symmetry": "B1", "allowed_in": "Raman and infrared", "gruneisen_parameter": 0.6, "slope_cm-1_per_GPa": 3.2, "kinetic_energy_and_motion": "Se 53%, Sr 39%"}, {"frequency_cm-1": 122, "symmetry": "B2", "allowed_in": "Raman and infrared", "gruneisen_parameter": 1.4, "slope_cm-1_per_GPa": 7.2, "kinetic_energy_and_motion": "Se 71%, Sr 24%"}, {"frequency_cm-1": 127, "symmetry": "B1", "allowed_in": "Raman and infrared", "gruneisen_parameter": 0.6, "slope_cm-1_per_GPa": 3.3, "kinetic_energy_and_motion": "Se 81%"}, {"frequency_cm-1": 130, "symmetry": "B3", "allowed_in": "Raman and infrared", "gruneisen_parameter": 0.9, "slope_cm-1_per_GPa": 4.7, "kinetic_energy_and_motion": "Se 78%, Sr 17%"}, {"frequency_cm-1": 131, "symmetry": "A", "allowed_in": "Raman", "gruneisen_parameter": 0.8, "slope_cm-1_per_GPa": 4.5, "kinetic_energy_and_motion": "Se 55%, Sr 44%"}, {"frequency_cm-1": 137, "symmetry": "B2", "allowed_in": "Raman and infrared", "gruneisen_parameter": 0.1, "slope_cm-1_per_GPa": 0.4, "kinetic_energy_and_motion": "Se 69%, Sr 27%"}, {"frequency_cm-1": 139, "symmetry": "B2", "allowed_in": "Raman and infrared", "gruneisen_parameter": 1.1, "slope_cm-1_per_GPa": 6.0, "kinetic_energy_and_motion": "Sr 63%, Se 26%"}, {"frequency_cm-1": 140, "symmetry": "B3", "allowed_in": "Raman and infrared", "gruneisen_parameter": 0.9, "slope_cm-1_per_GPa": 5.3, "kinetic_energy_and_motion": "Sr 65%, Ge 18%"}, {"frequency_cm-1": 159, "symmetry": "A", "allowed_in": "Raman", "gruneisen_parameter": 0.6, "slope_cm-1_per_GPa": 4.2, "kinetic_energy_and_motion": "Se 45%, Ge 29%, O 20%"}, {"frequency_cm-1": 159, "symmetry": "B1", "allowed_in": "Raman and infrared", "gruneisen_parameter": 1.6, "slope_cm-1_per_GPa": 10.5, "kinetic_energy_and_motion": "Sr 54%, Se 40%"}, {"frequency_cm-1": 160, "symmetry": "B3", "allowed_in": "Raman and infrared", "gruneisen_parameter": 0.8, "slope_cm-1_per_GPa": 5.5, "kinetic_energy_and_motion": "Se 45%, Ge 21%, O 17%"}, {"frequency_cm-1": 185, "symmetry": "A", "allowed_in": "Raman", "gruneisen_parameter": -0.16, "slope_cm-1_per_GPa": -1.2, "kinetic_energy_and_motion": "O 66%, Ge 27%"}, {"frequency_cm-1": 186, "symmetry": "B3", "allowed_in": "Raman and infrared", "gruneisen_parameter": -0.19, "slope_cm-1_per_GPa": -1.4, "kinetic_energy_and_motion": "O 60%, Ge 25%"}, {"frequency_cm-1": 190, "symmetry": "B3", "allowed_in": "Raman and infrared", "gruneisen_parameter": 0.4, "slope_cm-1_per_GPa": 3.1, "kinetic_energy_and_motion": "Se 73%, Ge 18%"}, {"frequency_cm-1": 193, "symmetry": "A", "allowed_in": "Raman", "gruneisen_parameter": 0.47, "slope_cm-1_per_GPa": 3.7, "kinetic_energy_and_motion": "Se 78%, Ge 15%"}, {"frequency_cm-1": 250, "symmetry": "B1", "allowed_in": "Raman and infrared", "gruneisen_parameter": 0.15, "slope_cm-1_per_GPa": 1.6, "kinetic_energy_and_motion": "Se 68%, Ge 27%"}, {"frequency_cm-1": 251, "symmetry": "B2", "allowed_in": "Raman and infrared", "gruneisen_parameter": 0.2, "slope_cm-1_per_GPa": 2.1, "kinetic_energy_and_motion": "Se 60%, Ge 29%"}, {"frequency_cm-1": 254, "symmetry": "B1", "allowed_in": "Raman and infrared", "gruneisen_parameter": 0.16, "slope_cm-1_per_GPa": 1.6, "kinetic_energy_and_motion": "Ge 68%, O 20%"}, {"frequency_cm-1": 257, "symmetry": "B2", "allowed_in": "Raman and infrared", "gruneisen_parameter": 0.2, "slope_cm-1_per_GPa": 2.1, "kinetic_energy_and_motion": "Ge 65%"}, {"frequency_cm-1": 319, "symmetry": "B1", "allowed_in": "Raman and infrared", "gruneisen_parameter": 0.33, "slope_cm-1_per_GPa": 4.3, "kinetic_energy_and_motion": "O 70%, Ge 23%"}, {"frequency_cm-1": 320, "symmetry": "A", "allowed_in": "Raman", "gruneisen_parameter": 0.28, "slope_cm-1_per_GPa": 3.7, "kinetic_energy_and_motion": "Ge 70%, Se 20%"}, {"frequency_cm-1": 320, "symmetry": "B3", "allowed_in": "Raman and infrared", "gruneisen_parameter": 0.26, "slope_cm-1_per_GPa": 3.4, "kinetic_energy_and_motion": "Ge 69%, Se 21%"}, {"frequency_cm-1": 323, "symmetry": "B2", "allowed_in": "Raman and infrared", "gruneisen_parameter": 0.35, "slope_cm-1_per_GPa": 4.7, "kinetic_energy_and_motion": "O 59%, Ge 30%"}, {"frequency_cm-1": 328, "symmetry": "A", "allowed_in": "Raman", "gruneisen_parameter": 0.17, "slope_cm-1_per_GPa": 2.2, "kinetic_energy_and_motion": "Ge 66%, Se 33%"}, {"frequency_cm-1": 333, "symmetry": "B1", "allowed_in": "Raman and infrared", "gruneisen_parameter": 0.31, "slope_cm-1_per_GPa": 4.2, "kinetic_energy_and_motion": "Ge 54%, Se 26%, O 19%"}, {"frequency_cm-1": 335, "symmetry": "B2", "allowed_in": "Raman and infrared", "gruneisen_parameter": 0.18, "slope_cm-1_per_GPa": 2.5, "kinetic_energy_and_motion": "Ge 47%, O 29%, Se 23%"}, {"frequency_cm-1": 343, "symmetry": "B3", "allowed_in": "Raman and infrared", "gruneisen_parameter": 0.14, "slope_cm-1_per_GPa": 1.9, "kinetic_energy_and_motion": "Ge 66%, Se 33%"}, {"frequency_cm-1": 499, "symmetry": "A", "allowed_in": "Raman", "gruneisen_parameter": 1.0, "slope_cm-1_per_GPa": 20.4, "kinetic_energy_and_motion": "O 90%"}, {"frequency_cm-1": 499, "symmetry": "B3", "allowed_in": "Raman and infrared", "gruneisen_parameter": 1.0, "slope_cm-1_per_GPa": 20.4, "kinetic_energy_and_motion": "O 90%"}, {"frequency_cm-1": 524, "symmetry": "B1", "allowed_in": "Raman and infrared", "gruneisen_parameter": 0.66, "slope_cm-1_per_GPa": 14.2, "kinetic_energy_and_motion": "O 74%, Ge 26%"}, {"frequency_cm-1": 532, "symmetry": "B2", "allowed_in": "Raman and infrared", "gruneisen_parameter": 0.64, "slope_cm-1_per_GPa": 13.9, "kinetic_energy_and_motion": "O 73%, Ge 26%"}, {"frequency_cm-1": 712, "symmetry": "A", "allowed_in": "Raman", "gruneisen_parameter": 0.27, "slope_cm-1_per_GPa": 8.0, "kinetic_energy_and_motion": "O 90%; stretches Ge–O"}, {"frequency_cm-1": 713, "symmetry": "B3", "allowed_in": "Raman and infrared", "gruneisen_parameter": 0.27, "slope_cm-1_per_GPa": 8.0, "kinetic_energy_and_motion": "O 91%; stretches Ge–O"}, {"frequency_cm-1": 779, "symmetry": "B1", "allowed_in": "Raman and infrared", "gruneisen_parameter": 0.23, "slope_cm-1_per_GPa": 7.3, "kinetic_energy_and_motion": "O 93%; stretches Ge–O"}, {"frequency_cm-1": 786, "symmetry": "B2", "allowed_in": "Raman and infrared", "gruneisen_parameter": 0.26, "slope_cm-1_per_GPa": 8.5, "kinetic_energy_and_motion": "O 93%; stretches Ge–O"}], "bulk_modulus_GPa": 24, "percent_change_of_axes_for_1_percent_of_volume": {"a": 0.47, "b": 0.19, "c": 0.34}}, "ground_state": {"method": "r²SCAN", "program": "dft", "energy_above_hull_meV_per_atom": 0, "magnetic_order": "none"}, "notes_on_the_results": {"notes": ["A separate calculation of its harmonic spectrum, by frozen waves, found no imaginary mode at its own wavevectors."]}, "run_times": {"this_property": ["r²SCAN relaxation in a fixed cell, 6 runs (20 atoms, 96 k-points): from 46 s (3 steps) to 87 s (6 steps) on 16 vCPUs (AMD EPYC), summing to 6.4 min.", "r²SCAN DFPT Γ-point phonons with their ground state, 3 runs (20 atoms, 36 k-points): 71 to 93 s each on 16 vCPUs (AMD EPYC), summing to 4.0 min.", "Together these used 2.8 vCPU-hours."]}}